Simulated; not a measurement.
{"formula": "Zr2Ta4C3As3", "space_group": "C2/c", "property": "Bader charges", "method": {"name": "r²SCAN, with Bader's analysis of the density", "program": "our DFT code", "known_error": "In our tests on over 100 crystals, our DFT code's and VASP's mean charges of an element differed by 0.01 e in the median, and by about 0.3 e at most, in perchlorates, where our DFT code's match a calculation with all the electrons."}, "notes": ["A Bader charge is not an oxidation state: in a salt it's usually smaller, and in an alloy it also counts how the atoms share the space.", "Our own script averages the atoms' charges, and gives any maximum of the density on a bond between two like atoms of a non-metal or metalloid to those atoms.", "Electrons between the atoms, as in an electride, count as an atom's unless the density has a maximum there.", "The values leave out spin–orbit coupling."], "values": {"mean_charges_e": {"Zr": 1.75, "Ta": 1.61, "C": -2.04, "As": -1.27}, "mean_basin_volumes_Å3": {"Zr": 12.2, "Ta": 12.9, "C": 12.8, "As": 21.1}}, "structure": {"cell": {"a": 10.108, "b": 5.84, "c": 12.517, "beta": 105.61}, "sites": [["Zr", "8f", 0.0475, 0.0817, 0.8973], ["Ta", "8f", 0.1142, 0.4137, 0.0925], ["Ta", "8f", 0.2206, 0.4186, 0.4076], ["C", "4c", 0.25, 0.25, 0], ["C", "8f", 0.0852, 0.2557, 0.4999], ["As", "4e", 0, 0.5701, 0.25], ["As", "8f", 0.1737, 0.0905, 0.2505]], "relaxed_in": "r²SCAN", "starting_structure": "a calculated one from the Open Quantum Materials Database"}, "ground_state": {"method": "r²SCAN", "program": "our DFT code", "energy_above_hull_meV_per_atom": 38, "magnetic_order": "none"}, "run_times": {"this_property": ["Our DFT code, r²SCAN single point with Bader charges (24 atoms, 288 k-points): 40 s on 16 vCPUs (Intel Xeon)."]}}